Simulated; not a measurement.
{"step": "Ru(cymene)(chd)* → Ru(chd)* + cymene*", "abbreviations": {"cymene": "p-cymene, C10H14", "chd": "1,3-cyclohexadiene, C6H8"}, "face": "Ru(10-11)", "about": "Part of a network of reactions for the thermal atomic layer deposition of Ru on itself. The slab was cut from the crystal at rev-vdW-DF2's lattice (a = 2.711, c = 4.276 Å), and is 6.5 Å thick, with its lowest 50% of atoms held. In rev-vdW-DF2 its surface energy is 10% above that of the lowest face that was tried, (0001). In rev-vdW-DF2's tests of this slab with Cl, CO and an adatom, a finer k-mesh than the energies' moved an energy of adsorption by up to 0.02 eV (1.0%), a wider cell (where the site was the same) by 0.008 eV (0.4%), and more held layers by 0.09 eV (4.8%), where the percentages are of those energies' mean size.", "method": "Plane-wave PAW DFT in our DFT code. rev-vdW-DF2 made the structures and vibrations, from starts that learned potentials proposed, and r²SCAN+rVV10, optB88-vdW and RPBE are single points on those structures. optB88-vdW is close kin to rev-vdW-DF2, so their agreement shows little, and RPBE has no dispersion, so it binds large fragments too weakly. A star marks what is adsorbed. Each fragment is alone in its cell on a clean face, where a film that grows is crowded and rough. Energies are electronic, with no zero-point energy unless they say so. The slab is Ru96, with its lowest 48 atoms held, in a cell of 1.59 nm² by 27.5 Å, with a dipole correction. Its k-mesh is 2×2 shifted for structures and 2×2 shifted for energies, which are extrapolated from a Gaussian smearing of 0.2 eV. Each energy had a search for lower electronic states. rev-vdW-DF2's also tested for a magnet, and the other methods have spin only where it found one. Wavenumbers are with the slab held still, so by the reduced mass the stretch of a bond to one of its atoms is too low, by up to about half where that atom is much the lighter. Reactants and products are each at their lowest found, and apart, from runs that aren't among those timed here. For a metal complex that any cycle doses, a whole silane, H2, O2, O3 and N2O, that is only among the forms in which it lands from the gas. Free molecules and solids were relaxed in rev-vdW-DF2 too, in cells and meshes of their own, and each method has one cutoff for them and the slab. Atoms count as bonded within 1.22 times the sum of their covalent radii plus 0.1 Å, and hollows of different stacking aren't told apart.", "search": "The learned potential PET-MAD began 64 scans, and refined the lowest, which it also tried at 24 other places. Another learned potential climbed from 32 copies of the lowest tops. DFT tried 2 of the lowest paths, and a lower one may exist. Moves between sites and conformers are taken to be faster than the step. One calculator jumped between all these structures, which is the likely cause of any warning on its trajectory's energy.", "known_errors": ["Against 15 barriers of small molecules on Ru, Rh, Ir and NiAl, derived from measurements (three are those of functionals that match molecular beams, one of them RPBE), the mean absolute error was 0.41 eV (46% of the mean size) in rev-vdW-DF2, 0.50 (55%) in r²SCAN+rVV10, 0.35 (39%) in optB88-vdW and 0.16 (18%) in RPBE. On average rev-vdW-DF2 put the 7 from the gas 0.56 eV (77%) too low, the 5 splittings on the surface 0.29 eV (31%) too low and the 3 recombinations 0.28 eV (22%) too high. In rev-vdW-DF2, 29 differences between them of over 0.2 eV (0.87 on average) were 58% off, and 86% had the right sign. So rev-vdW-DF2 missed our pass mark (0.2 eV and 25%, with differences under 50% off and 85% right in sign). RPBE met it. Trends between faces are barely tested. No measured case had a halogen, a precursor or a large ligand, or was on Mo or a silicide.", "In all 26 whole reactions that were checked against tabulated enthalpies (of metal halides, carbonyls and RuO₄), all four methods put the way from the gaseous precursor to the film too far uphill, by a mean 1.6 to 1.9 eV a molecule (47% to 57% of the mean size). Their spread doesn't show this error, and how it's shared among the steps is unknown.", "A random 162 steps were searched again on PET-MAD alone, about three times as hard and from another seed. In rev-vdW-DF2 its top was over 0.1 eV lower (about 14% of a typical barrier) in 24, and that much higher in 11. Only 10 of the lower ones were converged saddles that lead to the products, and those were at most 0.5 eV lower.", "As a test of the program alone, VASP made r²SCAN+rVV10 single points on the same structures for 1099 steps of smaller fragments without spin. Its barriers differed from our DFT code's by a mean 0.004 eV (0.6% of their mean size), and by at most 0.03."], "outcome": "On the lowest proposed path DFT couldn't converge this step's saddle, so the barrier is only an estimate, which may be too high or too low. The top is no stationary point: DFT relaxed it with its reacting coordinates held where PET-MAD's path was highest, and with springs on any other bond within the adsorbate that was about to part. Its distances from the slab were held too, as a first relaxation slid away from that point or was otherwise unsound. ", "reaction_energy_eV": {"rev-vdW-DF2": -3.44, "r²SCAN+rVV10": -3.68, "optB88-vdW": -3.39, "RPBE": -2.82, "range": "0.86 eV, 26% of their mean size (0.29 eV without RPBE)", "signs": "agree"}, "in_rev-vdW-DF2": {"apart": {"Ru(cymene)(chd)*": "C to 1 Ru (×4); H to 1 Ru", "Ru(chd)*": "Ru to 5 Ru; C to 1 Ru (×3)", "cymene*": "C to 1 Ru (×6)"}, "at_the_top": {"bonds_to_the_slab_Å": {"C6–Ru(s)": [2.28], "C7–Ru(s)": [2.21], "C9–Ru(s)": [2.3], "C11–Ru(s)": [2.39], "C22–Ru(s)": [2.19], "C24–Ru(s)": [2.32]}, "own_bonds_Å": {"C2–C6": 1.5, "C6–C7": 1.43, "C7–C9": 1.46, "C9–C11": 1.43, "C11–C12": 1.53, "C12–C14": 1.52, "C12–C18": 1.53, "C11–C22": 1.47, "Ru1–C24": 2.27, "C6–C24": 1.46, "C22–C24": 1.46, "Ru1–C26": 2.13, "Ru1–C28": 2.11, "C26–C28": 1.43, "Ru1–C30": 2.06, "C28–C30": 1.46, "C30–C32": 1.52, "C32–C35": 1.54, "Ru1–C38": 2.1, "C26–C38": 1.44, "C35–C38": 1.52}, "bader_charge_e": -0.24, "bader_charges_e": {"Ru1": 0.48, "C2": 0.01, "C6": -0.06, "C7": -0.11, "C9": -0.1, "C11": -0.08, "C12": 0.06, "C14": 0.01, "C18": 0.02, "C22": -0.17, "C24": -0.24, "C26": -0.11, "C28": -0.11, "C30": -0.07, "C32": 0.05, "C35": 0.05, "C38": -0.08}, "work_function_eV": {"clean": 5.2, "with_it": 4.08}, "d_band_centre_of_the_bonded_atoms_when_clean_eV": -1.37, "moment_of_the_cell_μB": 0.35, "largest_move_of_a_slab_atom_Å": 0.15, "wavenumbers_cm-1": "16 27 45 63 65 71 76 87 89 104 133 176 181 190 212 219 235 243 289 315 331 345 372 394 401 412 424 433 455 457 500 511 568 571 583 593 632 647 734 769 775 794 796 813 837 841 846 853 863 886 911 919 934 944 979 985 988 998 1002 1019 1045 1071 1080 1092 1108 1108 1134 1151 1156 1209 1216 1225 1229 1244 1278 1287 1296 1314 1344 1347 1348 1360 1368 1385 1387 1395 1396 1412 1417 1424 1430 1435 1438 1450 1453 2534 2765 2801 2837 2908 2921 2945 2947 2948 2959 2974 2985 2986 3007 3013 3018 3019 3022 3039 3060 3074 3084", "structure_Å": "Ru1 0.00 0.00 4.42; C2 -0.89 -3.06 2.73; H3 0.01 -3.40 2.18; H4 -1.66 -3.83 2.63; H5 -0.59 -2.98 3.79; C6 -1.37 -1.73 2.22; C7 -2.76 -1.43 2.13; H8 -3.47 -2.18 2.51; C9 -3.25 -0.06 2.06; H10 -4.30 0.08 2.33; C11 -2.37 1.06 2.14; C12 -2.84 2.44 2.64; H13 -2.72 3.16 1.78; C14 -4.31 2.46 3.05; H15 -5.00 2.11 2.25; H16 -4.49 1.82 3.92; H17 -4.62 3.49 3.29; C18 -1.97 3.02 3.76; H19 -2.40 3.98 4.08; H20 -1.93 2.35 4.63; H21 -0.94 3.22 3.43; C22 -0.93 0.77 2.12; H23 -0.26 1.58 2.43; C24 -0.44 -0.60 2.28; H25 0.64 -0.81 2.43; C26 0.61 -0.02 6.46; H27 1.47 0.56 6.80; C28 -0.69 0.57 6.33; H29 -0.88 1.61 6.60; C30 -1.65 -0.27 5.63; H31 -2.59 0.20 5.31; C32 -1.78 -1.72 6.07; H33 -2.42 -1.78 6.97; H34 -2.32 -2.28 5.28; C35 -0.39 -2.34 6.31; H36 -0.27 -3.28 5.77; H37 -0.24 -2.58 7.38; C38 0.69 -1.34 5.89; H39 1.69 -1.76 5.76; Ru(s) -2.12 -1.99 0.09; Ru(s) -2.95 0.58 -0.13; Ru(s) -0.28 0.20 0.10"}}, "notes": ["Ru(cymene)(chd)* is taken as it lands from the gas, with no full bond from its Ru to the slab. A form with one may be much lower, and may be the one in which it lands on another face.", "Whatever has over nine atoms other than H is in a wider cell than the rest. Each energy is taken against its own cell's clean slab.", "In RPBE the reactant lies above the free molecule at this structure, so that method's rates here mean little."], "doubts": ["Some of these results are doubtful; see the notes after them."], "notes_on_the_results": {"doubts": ["Ru(chd)* has a ring that lies on the slab, and holds its Ru by only one carbon, so it's well on the way to splitting.", "The top had the program's warning on its electronic state: cancelled moments."]}, "run_times": ["a search for a fragment's poses with the learned potential PET-MAD (135 atoms): 1,591 s on 16 vCPUs (AMD EPYC).", "a search for a step's saddles with the learned potential PET-MAD (135 atoms): 8,749 s on 16 vCPUs (Intel Xeon).", "rev-vdW-DF2 search for a saddle and its ends in our DFT code, with the learned potential PET-MAD choosing the steps (135 atoms): 38,273 s on 16 vCPUs (Intel Xeon).", "rev-vdW-DF2 relaxation of a slab in our DFT code (96 atoms): 107 s on 16 vCPUs (Intel Xeon).", "rev-vdW-DF2 single point on a slab in our DFT code, with a search for lower electronic states, 3 runs (96 to 135 atoms): 41 to 921 s each on 16 vCPUs (AMD EPYC, Intel Xeon).", "r²SCAN+rVV10 single point on a slab in our DFT code, with a search for lower electronic states, 2 runs (96 to 135 atoms): 284 to 9,854 s each on 16 vCPUs (AMD EPYC, Intel Xeon).", "optB88-vdW single point on a slab in our DFT code, with a search for lower electronic states, 2 runs (96 to 135 atoms): 58 to 902 s each on 16 vCPUs (AMD EPYC, Intel Xeon).", "RPBE single point on a slab in our DFT code, with a search for lower electronic states, 2 runs (96 to 135 atoms): 48 to 739 s each on 16 vCPUs (AMD EPYC, Intel Xeon).", "searches for saddles and their ends with a learned potential, and not DFT (135 atoms): 33 s on one shared H100.", "rev-vdW-DF2 relaxation of a held top in our DFT code, with the learned potential PET-MAD choosing the steps (135 atoms): 1,947 s on 16 vCPUs (Intel Xeon).", "rev-vdW-DF2 force constants of an adsorbate by finite differences in our DFT code, 7 runs (135 atoms): 2,132 to 3,624 s each on 16 vCPUs (AMD EPYC, Intel Xeon)."]}